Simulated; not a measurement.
{"formula": "Rb3CoAg2H9", "space_group": "R-3m", "property": "plasma frequency and Fermi velocity", "method": {"name": "r²SCAN", "program": "The DFT code and BoltzTraP2 26.3.1", "known_error": "In our tests on 28 metals, its plasma frequencies missed the measured ones by 13% in the median and were mostly too high, most of all in the magnets Fe and FeSn, at 1.7 and 2.6 times the measured."}, "notes": ["BoltzTraP2 interpolated the bands from 299 irreducible k-points. The sums over the Fermi surface are at 300 K, without spin–orbit coupling. The plasma frequency is Drude's, unscreened. All electrons are taken to have one mean free path λ, which isn't calculated. Correlations that make electrons heavier are left out.", "These are the figures of the magnetic order that is given, and can change much with that order."], "caution": "Some of these results are doubtful; see the notes after them.", "values": {"plasma_frequency_eV": 0.76, "rms_fermi_velocity_1e5_m_per_s": 1.3, "resistivity_times_mean_free_path_1e-16_ohm_m2": 133, "lowest_plasma_frequency_eV": 0.6, "highest_plasma_frequency_eV": 0.83, "resistivity_times_mean_free_path_along_best_axis_1e-16_ohm_m2": 120, "resistivity_times_mean_free_path_along_worst_axis_1e-16_ohm_m2": 170, "spin_polarisation_of_current_percent": -57}, "structure": {"cell": {"a": 5.869, "c": 21.473}, "sites": [["Rb", "3a", 0, 0, 0], ["Rb", "6c", 0, 0, 0.2149], ["Co", "3b", 0, 0, 0.5], ["Ag", "6c", 0, 0, 0.3776], ["H", "9e", 0.5, 0, 0], ["H", "18h", 0.1259, 0.8741, 0.5418]], "relaxed_in": "r²SCAN", "starting_structure": "a calculated one, made by putting other elements into a structure from the Materials Project or the Crystallography Open Database and relaxing it with the learned potential PET-OMat"}, "ground_state": {"method": "r²SCAN", "program": "dft", "energy_above_hull_meV_per_atom": 83, "magnetic_order": "ferromagnetic"}, "notes_on_the_results": {"notes": ["The plasma frequency is 0.83 eV in the ab plane and 0.60 along c, with a root mean square of 0.76.", "The resistivity times λ is 120 × 10⁻¹⁶ Ω m² in the ab plane and 170 along c, with a harmonic mean of 133.", "The mean plasma frequency is 0.35 eV for the majority spin and 0.67 eV for the minority spin, which add in squares. In these sums the two spins have 0.04 and 0.15 states per eV and atom, with root-mean-square velocities of 1.35 and 1.29 × 10⁵ m/s. With one relaxation time, the current's spin polarisation is 57%, in favour of the minority spin.", "In this method it has few carriers, whose number rests on a slight overlap of the bands, so these figures are only rough.", "The remaining notes are on the crystal's structure and ground state.", "DFT often gives a metal weak moments that the real one lacks, so this one's may not be real."]}, "run_times": {"this_property": ["r²SCAN single point with band energies, 5 runs (15 atoms, 500 k-points, spin-polarised): from 12 s (bands at 49 k-points) to 93 s (bands at 133 k-points) on 16 vCPUs (Intel Xeon), summing to 3.3 min.", "BoltzTraP2, band interpolation and Boltzmann transport, 3 runs (15 atoms, 6 bands): from 3 s (49 irreducible k-points) to 3 s (299 irreducible k-points) on 4 vCPUs (Intel Xeon), summing to 9 s.", "Together these used 54 vCPU-minutes."]}}